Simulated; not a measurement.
{"formula": "SrCu2TiS4", "space_group": "I222", "property": "electric field gradients and quadrupole couplings", "method": {"name": "r²SCAN", "program": "dft", "known_error": "In our tests on 74 crystals, 83 quadrupole couplings of various elements lay typically 10% from the measured ones, and within 25% four times in five, though small ones can be far off."}, "notes": ["The gradients are for atoms at rest. Vzz is the tensor's principal value of largest size. A coupling is the size of eQVzz/h, for the isotope's tabulated quadrupole moment Q (Stone, IAEA, INDC(NDS)-0833, 2021).", "The remaining notes are on the crystal's structure and ground state.", "r²SCAN puts Cu's and Ag's filled d levels too high, so such a compound's gap is typically 0.6 to 1.1 eV too narrow, and can close."], "structure": {"cell": {"a": 6.069, "b": 7.102, "c": 7.888}, "sites": [["Sr", "2a", 0, 0, 0], ["Cu", "4j", 0, 0.5, 0.1592], ["Ti", "2c", 0, 0, 0.5], ["S", "8k", 0.2113, 0.1852, 0.3281]], "relaxed_in": "r²SCAN", "starting_structure": "a calculated one from the Alexandria database"}, "values": {"sites": {"Sr": {"Vzz_1e21_V_per_m2": 2.69, "asymmetry": 0.55, "isotope": "87Sr", "quadrupole_coupling_size_MHz": 19.8, "highest_NQR_line_MHz": 3.22}, "Cu": {"Vzz_1e21_V_per_m2": -7.96, "asymmetry": 0.06, "Vzz_axis": "towards a neighbouring S", "isotope": "63Cu", "quadrupole_coupling_size_MHz": 42.4, "highest_NQR_line_MHz": 21.2}, "Ti": {"Vzz_1e21_V_per_m2": 1.57, "asymmetry": 0.12, "isotope": "49Ti", "quadrupole_coupling_size_MHz": 9.39, "highest_NQR_line_MHz": 2.01}, "S": {"Vzz_1e21_V_per_m2": 3.67, "asymmetry": 0.18, "isotope": "33S", "quadrupole_coupling_size_MHz": 6.16, "highest_NQR_line_MHz": 3.1}}}, "ground_state": {"method": "r²SCAN", "program": "dft", "energy_above_hull_meV_per_atom": 81, "magnetic_order": "none"}, "notes_on_the_results": {"notes": ["Among the atoms of Cu, Vzz lies along 2 different directions.", "By Löwdin's projections, Cu's d orbitals hold 9.77 electrons, and dxy + dx²−y² − (dxz + dyz)/2 − dz² is +0.13, with z along the axis of Vzz. These counts move charge from anions to cations, so they compare only between sites with like neighbours, and to about 0.03 electron. A positive imbalance makes Vzz more positive, but uneven p orbitals, which aren't counted, often outweigh it."]}, "run_times": {"this_property": ["r²SCAN single point with electric field gradients (8 atoms, 6×6×6 k-mesh): 15 s on 4 vCPUs (AMD EPYC).", "r²SCAN single point (8 atoms, 6×6×6 k-mesh): 16 s on 4 vCPUs (AMD EPYC).", "Together these used 2.1 vCPU-minutes."]}}